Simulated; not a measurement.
{"formula": "Sr2ZnBiN", "space_group": "P4/mmm", "property": "Bader charges", "method": {"name": "r²SCAN, with Bader's analysis of the density", "program": "our DFT code", "known_error": "In our tests on over 100 crystals, our DFT code's and VASP's mean charges of an element differed by 0.01 e in the median, and by about 0.3 e at most, in perchlorates, where our DFT code's match a calculation with all the electrons."}, "notes": ["A Bader charge is not an oxidation state: in a salt it's usually smaller, and in an alloy it also counts how the atoms share the space.", "Our own script averages the atoms' charges, and gives any maximum of the density on a bond between two like atoms of a non-metal or metalloid to those atoms.", "Electrons between the atoms, as in an electride, count as an atom's unless the density has a maximum there.", "The values leave out spin–orbit coupling."], "structure": {"cell": {"a": 5.501, "c": 3.998}, "sites": [["Sr", "2e", 0, 0.5, 0.5], ["Zn", "1a", 0, 0, 0], ["Bi", "1c", 0.5, 0.5, 0], ["N", "1b", 0, 0, 0.5]], "relaxed_in": "r²SCAN", "starting_structure": "a calculated one from the Alexandria database"}, "values": {"mean_charges_e": {"Sr": 1.38, "Zn": 0.54, "Bi": -1.64, "N": -1.67}, "mean_basin_volumes_Å3": {"Sr": 19.2, "Zn": 18.5, "Bi": 46.4, "N": 17.7}}, "ground_state": {"method": "r²SCAN", "program": "our DFT code", "energy_above_hull_meV_per_atom": 120, "magnetic_order": "none"}, "notes_on_the_results": {"notes": ["The remaining notes are on the crystal's structure and ground state.", "The crystal lies 120 meV per atom above another structure of this formula, one built by analogy with a form of Sr₂ZnAsN, in space group P2_1/m.", "Spin–orbit coupling takes the ground state's density of states at the Fermi level from 0.16 to 0.11 per eV per atom."]}, "run_times": {"this_property": ["Our DFT code, r²SCAN single point with Bader charges (5 atoms, 784 k-points): 22 s on 4 vCPUs (Intel Xeon)."]}}